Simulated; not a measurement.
{"formula": "PtSb2", "space_group": "Pa-3", "property": "the electronic and static permittivities, Born charges and optical vibrations at Γ", "method": {"name": "the dielectric response, starting from the crystal as relaxed in r²SCANh", "program": "our DFT code", "as_run": ["Our DFT code calculated the response to a field and the vibrations at Γ by perturbation theory in r²SCANh, for the relaxed crystal. The force constants come from a coarser k-mesh than usual, on which soft polar vibrations come out too soft."], "in_general": "Perturbation theory gives the electronic permittivity and, except in most magnets, the Born charges. Where it can't take the ground state's functional, another stands in. Harmonic vibrations give the ions' part. Against measurements, r²SCAN's electronic permittivity was typically 5% off (HSE06's 2%), at worst 31% high or 66% low, and the top frequency 3%. Across 120 crystals, r²SCAN's static permittivity was typically 4% off below 20, and 21% above. Our DFT code gives the electrons' response and force constants. A repeat uses VASP. Our own scripts take slopes where runs give only forces or Berry phases, impose symmetry and sum rules, find the modes, and apply Gonze and Lee's formulas."}, "caution": "Some of these results are doubtful; see the notes after them.", "structure": {"cell": {"a": 6.476}, "sites": [["Pt", "4a", 0, 0, 0], ["Sb", "8c", 0.3757, 0.3757, 0.3757]], "relaxed_in": "r²SCANh", "starting_structure": "a measured one from the Crystallography Open Database"}, "values": {"electronic_permittivity": null, "static_permittivity": null, "refractive_index": null, "birefringence": null, "lowest_optical_vibration_at_Γ_in_cm⁻¹": null, "highest_vibration_at_Γ_without_the_longitudinal_shift_in_cm⁻¹": null, "highest_vibration_at_Γ_with_the_longitudinal_shift_in_cm⁻¹": null}, "notes_on_the_results": {"notes": ["Our DFT code calculated the response to a field and the vibrations at Γ by perturbation theory in r²SCANh, for the relaxed crystal. The force constants come from a coarser k-mesh than usual, on which soft polar vibrations come out too soft.", "This tool's values are printed only as calculated, and are too unsure to count as results. The response to a field didn't converge with the k-points of our usual mesh, and no finer one was run.", "Electronic permittivity ε∞, with the ions held: 23.46. Well below the gap and above the vibrations, the mean gives a refractive index of 4.844.", "Born charges in e, as means over directions: Pt −4.58 (principal values −5.87, −3.93 and −3.93), Sb +2.29 (principal values +2.09, +2.09 and +2.68).", "Static permittivity, with the ions free and the cell held: 29.2. Of the 5.74 that the ions add to the mean, 2.12 comes from the vibration at 193 cm⁻¹ (kinetic energy 60% Sb and 40% Pt), 1.81 from that at 138 cm⁻¹ (80% Pt and 20% Sb) and 0.71 from that at 84 cm⁻¹ (60% Sb and 40% Pt). The polar vibrations' mean frequency, weighted by what each adds and taken over inverse squares, is 138 cm⁻¹.", "Optical vibrations at Γ, without the longitudinal shift, in cm⁻¹: 81, 84* (×3), 96 (×2), 128* (×3), 136, 138* (×3), 145 (×2), 153 (×3), 181* (×3), 186 (×3), 190 (×2), 193* (×3), 194, 207 (×3). Those marked * are infrared-active. The lowest one's kinetic energy is 76% Sb and 24% Pt, and the highest one's 100% Sb. With the field that a long polar wave brings, the polar vibrations reach 203 cm⁻¹ at most, so the highest frequency is still the 207 of one that isn't polar."], "on_the_method": {"caveats": ["This tool's values are printed only as calculated, and are too unsure to count as results."]}}, "run_times": {"this_calculation": ["Our DFT code, r²SCANh DFPT Γ-point phonons with their ground state (12 atoms, 3×3×3 k-mesh): 6.1 min on 16 vCPUs (Intel Xeon).", "Our DFT code, r²SCANh single point (12 atoms, 32 k-points): 61 s on 16 vCPUs (Intel Xeon).", "Our DFT code, r²SCANh DFPT permittivity and Born charges with their ground state (12 atoms, 32 k-points): 3.5 min on 32 vCPUs (Intel Xeon).", "Together these used 3.7 vCPU-hours."]}}